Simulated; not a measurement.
{"material": "amorphous Hf₀.₅Zr₀.₅O₁.₇₁N₀.₁₉ on 4H-SiC", "family": "amorphous insulators on GaN and silicon carbide", "design": {"channel": "4H-SiC", "host": "Zr", "guest": "Hf", "share": 0.5, "nitrogen": 0.1}, "what": "one periodic stack of amorphous Hf₀.₅Zr₀.₅O₁.₇₁N₀.₁₉ and 4H-SiC(0001), with two interfaces", "formula": "Hf16Zr16C120H24N8O64Si120", "method": "Quenched from the melt with the learned potential PET-MAD, and partly relaxed in r²SCAN with the channel's inner planes held. The barriers use this stack's line-up, HSE06 edges for the channel, and dielectric-dependent PBE0 edges for the vibrating glass. The channel is two mirrored halves, whose backs are capped with hydrogen and face each other across a gap.", "check_against_measurements": {"summary": "Barriers for holes were compared with 18 photoemission values from three groups, mostly of simple oxides on GaN. A change of insulator within one group's values was 0.63 eV off, against 1.03 eV for predicting no change, but among the metal oxides alone it was hardly better than predicting no change. Barriers for electrons failed the same check (1.6 eV off, no better than no change), and oxynitrides, the interface's own dipole and the other properties are unchecked.", "properties": {"barrier for holes": {"bar": "missed, with an error in a change of 0.63 eV, where 0.5 was allowed and predicting no change gives 1.03", "least_change_taken_as_resolved": "0.65 eV"}}, "failed": {"barrier for electrons": "an error in a change of 1.63 eV, against a bar of 0.50 and 1.60 for predicting no change"}}, "known_limit": "Against 12 measured cases on GaN and SiC, ten of this method's conduction edges were within about 0.8 eV, as often high as low. MgO's was about 3 eV too low, and that of an oxide of Al and Ti 1.5 eV too high. So a change in the barrier for electrons between insulators was no better than predicting none.", "caveats": ["By our own rule, a cell is partly crystallised if its cations' strongest Bragg peak is over half a perfect crystal's. Glassy ones have 0.15 to 0.4 of it, and some lie between.", "The hybrid's gaps of these glasses can miss those of real films by about 2 eV either way. Silica's is 9.9 eV against a measured 8.9 (Afanas'ev and Stesmans, 2000), and MgO's barriers on GaN are 2.3 eV for holes and 0.1 for electrons, against a measured 1.2 and 2.8 (Supardan and colleagues, 2019)."], "against_photoemission": "This very pair wasn't compared. In the check's Al₂Hf₂O₇ on 4H-SiC, the insulator's conduction edge over the channel's valence edge is 0.24 eV below one group's measured value, and the barrier for holes is 1.01 eV above one group's measured value. In the check's HfO₂ on 4H-SiC, the insulator's conduction edge over the channel's valence edge is 0.23 eV above one group's measured value, and the barrier for holes is 0.57 eV above one group's measured value. Nitrogen moves the valence edge, and this design may miss by another amount.", "quench_ps": 13.8, "partly_crystallised": false, "strongest_bragg_peak_of_the_cations": 0.266, "barriers_ev": {"electrons": 0.451, "holes": 1.292}, "r2scan_gap_at_one_k_point_ev": 2.861, "largest_force_left_ev_angstrom": 0.063, "structure_from_learned_potential": {"lattice_angstrom": [[9.228, 5.328, 0.0], [-9.228, 5.328, 0.0], [0.0, 0.0, 43.41]], "sites_fractional": [["Si", 0.9956, 0.4997, 0.6302], ["Si", 0.1603, 0.8339, 0.6322], ["Si", 0.9942, 0.9977, 0.6306], ["Si", 0.1628, 0.3379, 0.6314], ["Si", 0.3309, 0.6688, 0.6309], ["Si", 0.3291, 0.1648, 0.6312], ["Si", 0.4985, 0.5022, 0.6316], ["Si", 0.6637, 0.8343, 0.6292], ["Si", 0.4978, 0.0026, 0.6327], ["Si", 0.661, 0.3307, 0.6307], ["Si", 0.8289, 0.6624, 0.6323], ["Si", 0.8297, 0.1633, 0.6323], ["C", 0.1636, 0.6678, 0.6175], ["C", 0.3295, 0.999, 0.6175], ["C", 0.1631, 0.1679, 0.6179], ["C", 0.3312, 0.502, 0.6167], ["C", 0.4965, 0.8351, 0.6171], ["C", 0.4952, 0.3327, 0.6172], ["C", 0.6649, 0.6668, 0.6169], ["C", 0.8307, 0.9997, 0.616], ["C", 0.6647, 0.1658, 0.6172], ["C", 0.8288, 0.4974, 0.6165], ["C", 0.9948, 0.8313, 0.617], ["C", 0.9954, 0.3323, 0.6172], ["Si", 0.1662, 0.6671, 0.5734], ["Si", 0.3328, 0.9999, 0.5736], ["Si", 0.1663, 0.167, 0.5736], ["Si", 0.3331, 0.5004, 0.5733], ["Si", 0.4991, 0.8338, 0.5733], ["Si", 0.499, 0.3331, 0.5734], ["Si", 0.6666, 0.6666, 0.5733], ["Si", 0.833, 1.0, 0.5729], ["Si", 0.6664, 0.1664, 0.5736], ["Si", 0.8325, 0.4994, 0.5732], ["Si", 0.9989, 0.8327, 0.5735], ["Si", 0.999, 0.3329, 0.5734], ["C", 0.1667, 0.5, 0.5589], ["C", 0.3333, 0.8333, 0.5589], ["C", 0.1667, 1.0, 0.5589], ["C", 0.3333, 0.3333, 0.5589], ["C", 0.5, 0.6667, 0.5589], ["C", 0.5, 0.1667, 0.5589], ["C", 0.6667, 0.5, 0.5589], ["C", 0.8333, 0.8333, 0.5589], ["C", 0.6667, 1.0, 0.5589], ["C", 0.8333, 0.3333, 0.5589], ["C", 0.0, 0.6667, 0.5589], ["C", 0.0, 0.1667, 0.5589], ["Si", 0.1667, 0.5, 0.5153], ["Si", 0.3333, 0.8333, 0.5153], ["Si", 0.1667, 1.0, 0.5153], ["Si", 0.3333, 0.3333, 0.5153], ["Si", 0.5, 0.6667, 0.5153], ["Si", 0.5, 0.1667, 0.5153], ["Si", 0.6667, 0.5, 0.5153], ["Si", 0.8333, 0.8333, 0.5153], ["Si", 0.6667, 1.0, 0.5153], ["Si", 0.8333, 0.3333, 0.5153], ["Si", 0.0, 0.6667, 0.5153], ["Si", 0.0, 0.1667, 0.5153], ["C", 0.1667, 0.6667, 0.5008], ["C", 0.3333, 0.0, 0.5008], ["C", 0.1667, 0.1667, 0.5008], ["C", 0.3333, 0.5, 0.5008], ["C", 0.5, 0.8333, 0.5008], ["C", 0.5, 0.3333, 0.5008], ["C", 0.6667, 0.6667, 0.5008], ["C", 0.8333, 0.0, 0.5008], ["C", 0.6667, 0.1667, 0.5008], ["C", 0.8333, 0.5, 0.5008], ["C", 0.0, 0.8333, 0.5008], ["C", 0.0, 0.3333, 0.5008], ["Si", 0.1667, 0.6667, 0.4573], ["Si", 0.3333, 0.0, 0.4573], ["Si", 0.1667, 0.1667, 0.4573], ["Si", 0.3333, 0.5, 0.4573], ["Si", 0.5, 0.8333, 0.4573], ["Si", 0.5, 0.3333, 0.4573], ["Si", 0.6667, 0.6667, 0.4573], ["Si", 0.8333, 0.0, 0.4573], ["Si", 0.6667, 0.1667, 0.4573], ["Si", 0.8333, 0.5, 0.4573], ["Si", 0.0, 0.8333, 0.4573], ["Si", 0.0, 0.3333, 0.4573], ["C", 1.0, 0.5, 0.4429], ["C", 0.1667, 0.8333, 0.4429], ["C", 0.0, 0.0, 0.4429], ["C", 0.1667, 0.3333, 0.4429], ["C", 0.3333, 0.6667, 0.4429], ["C", 0.3333, 0.1667, 0.4429], ["C", 0.5, 0.5, 0.4429], ["C", 0.6667, 0.8333, 0.4429], ["C", 0.5, 1.0, 0.4429], ["C", 0.6667, 0.3333, 0.4429], ["C", 0.8333, 0.6667, 0.4429], ["C", 0.8333, 0.1667, 0.4429], ["Si", 1.0, 0.5, 0.3993], ["Si", 0.1667, 0.8333, 0.3993], ["Si", 0.0, 0.0, 0.3993], ["Si", 0.1667, 0.3333, 0.3993], ["Si", 0.3333, 0.6667, 0.3993], ["Si", 0.3333, 0.1667, 0.3993], ["Si", 0.5, 0.5, 0.3993], ["Si", 0.6667, 0.8333, 0.3993], ["Si", 0.5, 1.0, 0.3993], ["Si", 0.6667, 0.3333, 0.3993], ["Si", 0.8333, 0.6667, 0.3993], ["Si", 0.8333, 0.1667, 0.3993], ["C", 0.1667, 0.6667, 0.3848], ["C", 0.3333, 0.0, 0.3848], ["C", 0.1667, 0.1667, 0.3848], ["C", 0.3333, 0.5, 0.3848], ["C", 0.5, 0.8333, 0.3848], ["C", 0.5, 0.3333, 0.3848], ["C", 0.6667, 0.6667, 0.3848], ["C", 0.8333, 0.0, 0.3848], ["C", 0.6667, 0.1667, 0.3848], ["C", 0.8333, 0.5, 0.3848], ["C", 0.0, 0.8333, 0.3848], ["C", 0.0, 0.3333, 0.3848], ["H", 0.1667, 0.6667, 0.3601], ["H", 0.3333, 0.0, 0.3601], ["H", 0.1667, 0.1667, 0.3601], ["H", 0.3333, 0.5, 0.3601], ["H", 0.5, 0.8333, 0.3601], ["H", 0.5, 0.3333, 0.3601], ["H", 0.6667, 0.6667, 0.3601], ["H", 0.8333, 0.0, 0.3601], ["H", 0.6667, 0.1667, 0.3601], ["H", 0.8333, 0.5, 0.3601], ["H", 0.0, 0.8333, 0.3601], ["H", 0.0, 0.3333, 0.3601], ["Si", 0.0074, 0.5103, 0.9973], ["Si", 0.1753, 0.8366, 0.999], ["Si", 0.0061, 0.0038, 0.0002], ["Si", 0.1689, 0.3366, 0.0009], ["Si", 0.3396, 0.6684, 0.0006], ["Si", 0.3364, 0.1701, 0.0011], ["Si", 0.5003, 0.5004, 0.0004], ["Si", 0.6716, 0.8383, 0.0007], ["Si", 0.5036, 0.0075, 0.9996], ["Si", 0.6739, 0.3375, 0.9998], ["Si", 0.8332, 0.6695, 1.0], ["Si", 0.8377, 0.167, 0.0003], ["C", 0.1732, 0.6703, 0.014], ["C", 0.3357, 0.0035, 0.0149], ["C", 0.17, 0.1702, 0.0151], ["C", 0.3364, 0.5019, 0.0153], ["C", 0.504, 0.8381, 0.0139], ["C", 0.5053, 0.3363, 0.014], ["C", 0.6663, 0.6685, 0.0145], ["C", 0.8381, 0.0018, 0.015], ["C", 0.6722, 0.1708, 0.0146], ["C", 0.8384, 0.5045, 0.0139], ["C", 0.0049, 0.8348, 0.0132], ["C", 0.002, 0.3387, 0.0132], ["Si", 0.1675, 0.6671, 0.0577], ["Si", 0.3334, 0.0003, 0.0581], ["Si", 0.167, 0.167, 0.0583], ["Si", 0.3339, 0.5004, 0.0584], ["Si", 0.5005, 0.8342, 0.0578], ["Si", 0.5011, 0.3339, 0.058], ["Si", 0.6664, 0.6668, 0.0581], ["Si", 0.834, 0.0003, 0.0583], ["Si", 0.6677, 0.1676, 0.0579], ["Si", 0.8345, 0.5006, 0.0576], ["Si", 0.0011, 0.8335, 0.0575], ["Si", 0.9999, 0.3347, 0.0574], ["C", 0.1667, 0.5, 0.0724], ["C", 0.3333, 0.8333, 0.0724], ["C", 0.1667, 1.0, 0.0724], ["C", 0.3333, 0.3333, 0.0724], ["C", 0.5, 0.6667, 0.0724], ["C", 0.5, 0.1667, 0.0724], ["C", 0.6667, 0.5, 0.0724], ["C", 0.8333, 0.8333, 0.0724], ["C", 0.6667, 1.0, 0.0724], ["C", 0.8333, 0.3333, 0.0724], ["C", 0.0, 0.6667, 0.0724], ["C", 0.0, 0.1667, 0.0724], ["Si", 0.1667, 0.5, 0.116], ["Si", 0.3333, 0.8333, 0.116], ["Si", 0.1667, 1.0, 0.116], ["Si", 0.3333, 0.3333, 0.116], ["Si", 0.5, 0.6667, 0.116], ["Si", 0.5, 0.1667, 0.116], ["Si", 0.6667, 0.5, 0.116], ["Si", 0.8333, 0.8333, 0.116], ["Si", 0.6667, 1.0, 0.116], ["Si", 0.8333, 0.3333, 0.116], ["Si", 0.0, 0.6667, 0.116], ["Si", 0.0, 0.1667, 0.116], ["C", 0.1667, 0.6667, 0.1305], ["C", 0.3333, 0.0, 0.1305], ["C", 0.1667, 0.1667, 0.1305], ["C", 0.3333, 0.5, 0.1305], ["C", 0.5, 0.8333, 0.1305], ["C", 0.5, 0.3333, 0.1305], ["C", 0.6667, 0.6667, 0.1305], ["C", 0.8333, 0.0, 0.1305], ["C", 0.6667, 0.1667, 0.1305], ["C", 0.8333, 0.5, 0.1305], ["C", 0.0, 0.8333, 0.1305], ["C", 0.0, 0.3333, 0.1305], ["Si", 0.1667, 0.6667, 0.174], ["Si", 0.3333, 0.0, 0.174], ["Si", 0.1667, 0.1667, 0.174], ["Si", 0.3333, 0.5, 0.174], ["Si", 0.5, 0.8333, 0.174], ["Si", 0.5, 0.3333, 0.174], ["Si", 0.6667, 0.6667, 0.174], ["Si", 0.8333, 0.0, 0.174], ["Si", 0.6667, 0.1667, 0.174], ["Si", 0.8333, 0.5, 0.174], ["Si", 0.0, 0.8333, 0.174], ["Si", 0.0, 0.3333, 0.174], ["C", 1.0, 0.5, 0.1884], ["C", 0.1667, 0.8333, 0.1884], ["C", 0.0, 0.0, 0.1884], ["C", 0.1667, 0.3333, 0.1884], ["C", 0.3333, 0.6667, 0.1884], ["C", 0.3333, 0.1667, 0.1884], ["C", 0.5, 0.5, 0.1884], ["C", 0.6667, 0.8333, 0.1884], ["C", 0.5, 1.0, 0.1884], ["C", 0.6667, 0.3333, 0.1884], ["C", 0.8333, 0.6667, 0.1884], ["C", 0.8333, 0.1667, 0.1884], ["Si", 1.0, 0.5, 0.232], ["Si", 0.1667, 0.8333, 0.232], ["Si", 0.0, 0.0, 0.232], ["Si", 0.1667, 0.3333, 0.232], ["Si", 0.3333, 0.6667, 0.232], ["Si", 0.3333, 0.1667, 0.232], ["Si", 0.5, 0.5, 0.232], ["Si", 0.6667, 0.8333, 0.232], ["Si", 0.5, 1.0, 0.232], ["Si", 0.6667, 0.3333, 0.232], ["Si", 0.8333, 0.6667, 0.232], ["Si", 0.8333, 0.1667, 0.232], ["C", 0.1667, 0.6667, 0.2465], ["C", 0.3333, 0.0, 0.2465], ["C", 0.1667, 0.1667, 0.2465], ["C", 0.3333, 0.5, 0.2465], ["C", 0.5, 0.8333, 0.2465], ["C", 0.5, 0.3333, 0.2465], ["C", 0.6667, 0.6667, 0.2465], ["C", 0.8333, 0.0, 0.2465], ["C", 0.6667, 0.1667, 0.2465], ["C", 0.8333, 0.5, 0.2465], ["C", 0.0, 0.8333, 0.2465], ["C", 0.0, 0.3333, 0.2465], ["H", 0.1667, 0.6667, 0.2712], ["H", 0.3333, 0.0, 0.2712], ["H", 0.1667, 0.1667, 0.2712], ["H", 0.3333, 0.5, 0.2712], ["H", 0.5, 0.8333, 0.2712], ["H", 0.5, 0.3333, 0.2712], ["H", 0.6667, 0.6667, 0.2712], ["H", 0.8333, 0.0, 0.2712], ["H", 0.6667, 0.1667, 0.2712], ["H", 0.8333, 0.5, 0.2712], ["H", 0.0, 0.8333, 0.2712], ["H", 0.0, 0.3333, 0.2712], ["O", 0.9743, 0.4504, 0.7273], ["O", 0.6772, 0.8373, 0.9621], ["O", 0.3078, 0.0102, 0.7228], ["Zr", 0.821, 0.9863, 0.6987], ["O", 0.2277, 0.3551, 0.7762], ["O", 0.8243, 0.6402, 0.6694], ["O", 0.8505, 0.6192, 0.7317], ["O", 0.2007, 0.8426, 0.961], ["O", 0.3246, 0.5052, 0.7184], ["O", 0.8501, 0.1194, 0.7342], ["O", 0.1011, 0.8172, 0.7595], ["Zr", 0.1238, 0.9616, 0.7024], ["O", 0.9544, 0.2289, 0.7875], ["N", 0.4947, 0.5088, 0.6713], ["Zr", 0.2982, 0.3159, 0.9326], ["O", 0.2953, 0.1582, 0.9058], ["Hf", 0.4047, 0.3231, 0.7718], ["Hf", 0.5126, 0.121, 0.8232], ["O", 0.3246, 0.1628, 0.6702], ["O", 0.1087, 0.5545, 0.7978], ["O", 0.4443, 0.304, 0.7264], ["O", 0.6673, 0.7866, 0.7255], ["Hf", 0.2492, 0.8702, 0.8561], ["O", 0.6981, 0.7938, 0.9047], ["Zr", 0.0353, 0.1322, 0.7581], ["Zr", 0.8211, 0.4782, 0.6975], ["N", 0.6874, 0.8724, 0.8441], ["O", 0.2353, 0.3307, 0.8494], ["O", 0.6038, 0.5374, 0.7712], ["Zr", 0.864, 0.9808, 0.9298], ["N", 0.0228, 0.5426, 0.9577], ["O", 0.5217, 0.0719, 0.9033], ["Hf", 0.5974, 0.9219, 0.8836], ["O", 0.9801, 0.9606, 0.8943], ["O", 0.3355, 0.1772, 0.9628], ["Zr", 0.0978, 0.9083, 0.8007], ["O", 0.4317, 0.7555, 0.9085], ["O", 0.9435, 0.9182, 0.7276], ["Zr", 0.735, 0.1981, 0.762], ["O", 0.8794, 0.9399, 0.7828], ["Hf", 0.5283, 0.6703, 0.9331], ["O", 0.1053, 0.2443, 0.9055], ["Zr", 0.8498, 0.5326, 0.9343], ["O", 0.227, 0.8383, 0.9027], ["O", 0.4627, 0.382, 0.8176], ["O", 0.4333, 0.49, 0.9026], ["Hf", 0.7823, 0.7319, 0.7567], ["O", 0.3743, 0.6054, 0.8293], ["O", 0.1472, 0.8409, 0.6697], ["Zr", 0.347, 0.0202, 0.9321], ["O", 0.9856, 0.9921, 0.6689], ["O", 0.8304, 0.1431, 0.6696], ["Hf", 0.2072, 0.6693, 0.9296], ["O", 0.8142, 0.6623, 0.9626], ["O", 0.0367, 0.792, 0.8443], ["Zr", 0.8525, 0.7766, 0.8665], ["O", 0.6783, 0.5935, 0.846], ["O", 0.8143, 0.4057, 0.7817], ["O", 0.5008, 0.0177, 0.6701], ["O", 0.6592, 0.8389, 0.6676], ["Hf", 0.9681, 0.3126, 0.89], ["Hf", 0.3385, 0.8798, 0.7571], ["Hf", 0.1519, 0.1316, 0.87], ["O", 0.1776, 0.3401, 0.9636], ["O", 0.9966, 0.5038, 0.6688], ["O", 0.8688, 0.6546, 0.8982], ["O", 0.199, 0.1066, 0.7789], ["O", 0.5278, 0.2306, 0.7831], ["Hf", 0.5078, 0.1498, 0.7041], ["O", 0.6571, 0.3087, 0.8396], ["Hf", 0.84, 0.0527, 0.8204], ["Hf", 0.6906, 0.4652, 0.8093], ["N", 0.6534, 0.0591, 0.8019], ["O", 0.8774, 0.6751, 0.7934], ["Zr", 0.9982, 0.5897, 0.7643], ["N", 0.4592, 0.9239, 0.8508], ["O", 0.4846, 0.4939, 0.9619], ["O", 0.011, 0.0199, 0.8349], ["O", 0.333, 0.6729, 0.6697], ["Hf", 0.5012, 0.8252, 0.8144], ["Hf", 0.6854, 0.1702, 0.9341], ["O", 0.5436, 0.0376, 0.7386], ["O", 0.8323, 0.148, 0.9623], ["Zr", 0.5036, 0.6709, 0.6959], ["Zr", 0.4505, 0.4996, 0.8522], ["O", 0.0078, 0.0101, 0.9627], ["O", 0.1455, 0.1701, 0.7174], ["N", 0.2991, 0.9103, 0.8037], ["O", 0.1661, 0.3569, 0.6693], ["O", 0.6527, 0.3264, 0.6688], ["O", 0.1197, 0.5234, 0.8966], ["O", 0.9572, 0.2599, 0.8458], ["O", 0.3503, 0.6615, 0.962], ["Zr", 0.1385, 0.3992, 0.8124], ["Zr", 0.1584, 0.5339, 0.7021], ["O", 0.8144, 0.3547, 0.908], ["O", 0.2933, 0.0715, 0.8498], ["O", 0.4439, 0.7807, 0.7712], ["O", 0.2142, 0.6946, 0.7307], ["O", 0.6967, 0.2981, 0.7238], ["Hf", 0.3221, 0.3329, 0.6952], ["N", 0.5059, 0.0279, 0.9611], ["O", 0.6893, 0.3446, 0.9612], ["N", 0.7879, 0.0912, 0.9032]]}, "structure_after_r2scan": {"lattice_angstrom": [[9.228, 5.328, 0.0], [-9.228, 5.328, 0.0], [0.0, 0.0, 43.41]], "sites_fractional": [["Si", 0.9958, 0.498, 0.6301], ["Si", 0.1609, 0.832, 0.6319], ["Si", 0.9944, 0.9957, 0.6304], ["Si", 0.1628, 0.3357, 0.6313], ["Si", 0.331, 0.6669, 0.6311], ["Si", 0.3291, 0.1629, 0.631], ["Si", 0.4985, 0.5005, 0.6319], ["Si", 0.6635, 0.8324, 0.6295], ["Si", 0.4976, 0.001, 0.6325], ["Si", 0.6611, 0.3287, 0.6307], ["Si", 0.8293, 0.6604, 0.6324], ["Si", 0.8297, 0.1608, 0.6324], ["C", 0.1639, 0.6662, 0.6174], ["C", 0.3298, 0.9976, 0.6172], ["C", 0.163, 0.1661, 0.6178], ["C", 0.3312, 0.5003, 0.6167], ["C", 0.4966, 0.8336, 0.6171], ["C", 0.4955, 0.3312, 0.6172], ["C", 0.6653, 0.6655, 0.6171], ["C", 0.8305, 0.9976, 0.6161], ["C", 0.665, 0.1643, 0.6172], ["C", 0.829, 0.4957, 0.6165], ["C", 0.9951, 0.8297, 0.6169], ["C", 0.9953, 0.3305, 0.6172], ["Si", 0.1664, 0.6668, 0.5735], ["Si", 0.3328, 0.9996, 0.5736], ["Si", 0.1662, 0.1667, 0.5736], ["Si", 0.3331, 0.5002, 0.5734], ["Si", 0.4991, 0.8335, 0.5734], ["Si", 0.499, 0.3329, 0.5735], ["Si", 0.6667, 0.6663, 0.5735], ["Si", 0.8328, 0.9995, 0.573], ["Si", 0.6667, 0.1662, 0.5736], ["Si", 0.8325, 0.499, 0.5732], ["Si", 0.9987, 0.8323, 0.5735], ["Si", 0.9988, 0.3325, 0.5735], ["C", 0.1667, 0.5, 0.5589], ["C", 0.3333, 0.8333, 0.5589], ["C", 0.1667, 1.0, 0.5589], ["C", 0.3333, 0.3333, 0.5589], ["C", 0.5, 0.6667, 0.5589], ["C", 0.5, 0.1667, 0.5589], ["C", 0.6667, 0.5, 0.5589], ["C", 0.8333, 0.8333, 0.5589], ["C", 0.6667, 1.0, 0.5589], ["C", 0.8333, 0.3333, 0.5589], ["C", 0.0, 0.6667, 0.5589], ["C", 0.0, 0.1667, 0.5589], ["Si", 0.1667, 0.5, 0.5153], ["Si", 0.3333, 0.8333, 0.5153], ["Si", 0.1667, 1.0, 0.5153], ["Si", 0.3333, 0.3333, 0.5153], ["Si", 0.5, 0.6667, 0.5153], ["Si", 0.5, 0.1667, 0.5153], ["Si", 0.6667, 0.5, 0.5153], ["Si", 0.8333, 0.8333, 0.5153], ["Si", 0.6667, 1.0, 0.5153], ["Si", 0.8333, 0.3333, 0.5153], ["Si", 0.0, 0.6667, 0.5153], ["Si", 0.0, 0.1667, 0.5153], ["C", 0.1667, 0.6667, 0.5008], ["C", 0.3333, 0.0, 0.5008], ["C", 0.1667, 0.1667, 0.5008], ["C", 0.3333, 0.5, 0.5008], ["C", 0.5, 0.8333, 0.5008], ["C", 0.5, 0.3333, 0.5008], ["C", 0.6667, 0.6667, 0.5008], ["C", 0.8333, 0.0, 0.5008], ["C", 0.6667, 0.1667, 0.5008], ["C", 0.8333, 0.5, 0.5008], ["C", 0.0, 0.8333, 0.5008], ["C", 0.0, 0.3333, 0.5008], ["Si", 0.1667, 0.6667, 0.4573], ["Si", 0.3333, 0.0, 0.4573], ["Si", 0.1667, 0.1667, 0.4573], ["Si", 0.3333, 0.5, 0.4573], ["Si", 0.5, 0.8333, 0.4573], ["Si", 0.5, 0.3333, 0.4573], ["Si", 0.6667, 0.6667, 0.4573], ["Si", 0.8333, 0.0, 0.4573], ["Si", 0.6667, 0.1667, 0.4573], ["Si", 0.8333, 0.5, 0.4573], ["Si", 0.0, 0.8333, 0.4573], ["Si", 0.0, 0.3333, 0.4573], ["C", 1.0, 0.5, 0.4429], ["C", 0.1667, 0.8333, 0.4429], ["C", 0.0, 0.0, 0.4429], ["C", 0.1667, 0.3333, 0.4429], ["C", 0.3333, 0.6667, 0.4429], ["C", 0.3333, 0.1667, 0.4429], ["C", 0.5, 0.5, 0.4429], ["C", 0.6667, 0.8333, 0.4429], ["C", 0.5, 1.0, 0.4429], ["C", 0.6667, 0.3333, 0.4429], ["C", 0.8333, 0.6667, 0.4429], ["C", 0.8333, 0.1667, 0.4429], ["Si", 1.0, 0.5, 0.3993], ["Si", 0.1667, 0.8333, 0.3993], ["Si", 0.0, 0.0, 0.3993], ["Si", 0.1667, 0.3333, 0.3993], ["Si", 0.3333, 0.6667, 0.3993], ["Si", 0.3333, 0.1667, 0.3993], ["Si", 0.5, 0.5, 0.3993], ["Si", 0.6667, 0.8333, 0.3993], ["Si", 0.5, 1.0, 0.3993], ["Si", 0.6667, 0.3333, 0.3993], ["Si", 0.8333, 0.6667, 0.3993], ["Si", 0.8333, 0.1667, 0.3993], ["C", 0.1667, 0.6667, 0.3848], ["C", 0.3333, 0.0, 0.3848], ["C", 0.1667, 0.1667, 0.3848], ["C", 0.3333, 0.5, 0.3848], ["C", 0.5, 0.8333, 0.3848], ["C", 0.5, 0.3333, 0.3848], ["C", 0.6667, 0.6667, 0.3848], ["C", 0.8333, 0.0, 0.3848], ["C", 0.6667, 0.1667, 0.3848], ["C", 0.8333, 0.5, 0.3848], ["C", 0.0, 0.8333, 0.3848], ["C", 0.0, 0.3333, 0.3848], ["H", 0.1667, 0.6667, 0.3601], ["H", 0.3333, 0.0, 0.3601], ["H", 0.1667, 0.1667, 0.3601], ["H", 0.3333, 0.5, 0.3601], ["H", 0.5, 0.8333, 0.3601], ["H", 0.5, 0.3333, 0.3601], ["H", 0.6667, 0.6667, 0.3601], ["H", 0.8333, 0.0, 0.3601], ["H", 0.6667, 0.1667, 0.3601], ["H", 0.8333, 0.5, 0.3601], ["H", 0.0, 0.8333, 0.3601], ["H", 0.0, 0.3333, 0.3601], ["Si", 0.0063, 0.5083, 0.9974], ["Si", 0.1742, 0.8348, 0.9992], ["Si", 0.005, 0.0018, 0.0003], ["Si", 0.1682, 0.3347, 0.0007], ["Si", 0.3389, 0.6663, 0.0007], ["Si", 0.3352, 0.1681, 0.0012], ["Si", 0.4993, 0.4981, 0.0005], ["Si", 0.6707, 0.8358, 0.0006], ["Si", 0.5027, 0.0056, 0.9996], ["Si", 0.6725, 0.3352, 0.9997], ["Si", 0.8322, 0.6674, 0.9997], ["Si", 0.8367, 0.1648, 0.0002], ["C", 0.1727, 0.6686, 0.0141], ["C", 0.3349, 0.002, 0.0149], ["C", 0.1691, 0.1685, 0.0151], ["C", 0.3354, 0.4999, 0.0153], ["C", 0.5034, 0.8364, 0.0138], ["C", 0.5044, 0.3343, 0.0139], ["C", 0.6658, 0.6667, 0.0144], ["C", 0.8372, 0.9998, 0.015], ["C", 0.6716, 0.1692, 0.0145], ["C", 0.8371, 0.5028, 0.0138], ["C", 0.0038, 0.8329, 0.0132], ["C", 0.0014, 0.3366, 0.013], ["Si", 0.1674, 0.6667, 0.0577], ["Si", 0.3332, 0.0, 0.0581], ["Si", 0.1668, 0.1667, 0.0582], ["Si", 0.3336, 0.5, 0.0583], ["Si", 0.5005, 0.834, 0.0577], ["Si", 0.501, 0.3335, 0.0579], ["Si", 0.6661, 0.6664, 0.058], ["Si", 0.8338, 0.9998, 0.0582], ["Si", 0.6676, 0.1673, 0.0578], ["Si", 0.8343, 0.5002, 0.0575], ["Si", 0.0009, 0.833, 0.0574], ["Si", 0.9998, 0.3343, 0.0573], ["C", 0.1667, 0.5, 0.0724], ["C", 0.3333, 0.8333, 0.0724], ["C", 0.1667, 1.0, 0.0724], ["C", 0.3333, 0.3333, 0.0724], ["C", 0.5, 0.6667, 0.0724], ["C", 0.5, 0.1667, 0.0724], ["C", 0.6667, 0.5, 0.0724], ["C", 0.8333, 0.8333, 0.0724], ["C", 0.6667, 1.0, 0.0724], ["C", 0.8333, 0.3333, 0.0724], ["C", 0.0, 0.6667, 0.0724], ["C", 0.0, 0.1667, 0.0724], ["Si", 0.1667, 0.5, 0.116], ["Si", 0.3333, 0.8333, 0.116], ["Si", 0.1667, 1.0, 0.116], ["Si", 0.3333, 0.3333, 0.116], ["Si", 0.5, 0.6667, 0.116], ["Si", 0.5, 0.1667, 0.116], ["Si", 0.6667, 0.5, 0.116], ["Si", 0.8333, 0.8333, 0.116], ["Si", 0.6667, 1.0, 0.116], ["Si", 0.8333, 0.3333, 0.116], ["Si", 0.0, 0.6667, 0.116], ["Si", 0.0, 0.1667, 0.116], ["C", 0.1667, 0.6667, 0.1305], ["C", 0.3333, 0.0, 0.1305], ["C", 0.1667, 0.1667, 0.1305], ["C", 0.3333, 0.5, 0.1305], ["C", 0.5, 0.8333, 0.1305], ["C", 0.5, 0.3333, 0.1305], ["C", 0.6667, 0.6667, 0.1305], ["C", 0.8333, 0.0, 0.1305], ["C", 0.6667, 0.1667, 0.1305], ["C", 0.8333, 0.5, 0.1305], ["C", 0.0, 0.8333, 0.1305], ["C", 0.0, 0.3333, 0.1305], ["Si", 0.1667, 0.6667, 0.174], ["Si", 0.3333, 0.0, 0.174], ["Si", 0.1667, 0.1667, 0.174], ["Si", 0.3333, 0.5, 0.174], ["Si", 0.5, 0.8333, 0.174], ["Si", 0.5, 0.3333, 0.174], ["Si", 0.6667, 0.6667, 0.174], ["Si", 0.8333, 0.0, 0.174], ["Si", 0.6667, 0.1667, 0.174], ["Si", 0.8333, 0.5, 0.174], ["Si", 0.0, 0.8333, 0.174], ["Si", 0.0, 0.3333, 0.174], ["C", 1.0, 0.5, 0.1884], ["C", 0.1667, 0.8333, 0.1884], ["C", 0.0, 0.0, 0.1884], ["C", 0.1667, 0.3333, 0.1884], ["C", 0.3333, 0.6667, 0.1884], ["C", 0.3333, 0.1667, 0.1884], ["C", 0.5, 0.5, 0.1884], ["C", 0.6667, 0.8333, 0.1884], ["C", 0.5, 1.0, 0.1884], ["C", 0.6667, 0.3333, 0.1884], ["C", 0.8333, 0.6667, 0.1884], ["C", 0.8333, 0.1667, 0.1884], ["Si", 1.0, 0.5, 0.232], ["Si", 0.1667, 0.8333, 0.232], ["Si", 0.0, 0.0, 0.232], ["Si", 0.1667, 0.3333, 0.232], ["Si", 0.3333, 0.6667, 0.232], ["Si", 0.3333, 0.1667, 0.232], ["Si", 0.5, 0.5, 0.232], ["Si", 0.6667, 0.8333, 0.232], ["Si", 0.5, 1.0, 0.232], ["Si", 0.6667, 0.3333, 0.232], ["Si", 0.8333, 0.6667, 0.232], ["Si", 0.8333, 0.1667, 0.232], ["C", 0.1667, 0.6667, 0.2465], ["C", 0.3333, 0.0, 0.2465], ["C", 0.1667, 0.1667, 0.2465], ["C", 0.3333, 0.5, 0.2465], ["C", 0.5, 0.8333, 0.2465], ["C", 0.5, 0.3333, 0.2465], ["C", 0.6667, 0.6667, 0.2465], ["C", 0.8333, 0.0, 0.2465], ["C", 0.6667, 0.1667, 0.2465], ["C", 0.8333, 0.5, 0.2465], ["C", 0.0, 0.8333, 0.2465], ["C", 0.0, 0.3333, 0.2465], ["H", 0.1667, 0.6667, 0.2712], ["H", 0.3333, 0.0, 0.2712], ["H", 0.1667, 0.1667, 0.2712], ["H", 0.3333, 0.5, 0.2712], ["H", 0.5, 0.8333, 0.2712], ["H", 0.5, 0.3333, 0.2712], ["H", 0.6667, 0.6667, 0.2712], ["H", 0.8333, 0.0, 0.2712], ["H", 0.6667, 0.1667, 0.2712], ["H", 0.8333, 0.5, 0.2712], ["H", 0.0, 0.8333, 0.2712], ["H", 0.0, 0.3333, 0.2712], ["O", 0.9735, 0.4423, 0.7266], ["O", 0.6757, 0.8325, 0.962], ["O", 0.3064, 0.0035, 0.7225], ["Zr", 0.8229, 0.9817, 0.6985], ["O", 0.2309, 0.3468, 0.776], ["O", 0.8255, 0.6367, 0.6694], ["O", 0.8526, 0.6119, 0.7317], ["O", 0.2005, 0.8392, 0.9613], ["O", 0.3253, 0.4998, 0.7184], ["O", 0.8488, 0.1091, 0.7346], ["O", 0.1021, 0.8077, 0.7598], ["Zr", 0.1253, 0.9575, 0.7015], ["O", 0.9596, 0.2199, 0.7878], ["N", 0.4939, 0.5057, 0.6714], ["Zr", 0.2983, 0.311, 0.9328], ["O", 0.2965, 0.1539, 0.9057], ["Hf", 0.4071, 0.3149, 0.7721], ["Hf", 0.5156, 0.1135, 0.8231], ["O", 0.3232, 0.1596, 0.67], ["O", 0.1105, 0.5452, 0.7976], ["O", 0.4433, 0.2971, 0.7264], ["O", 0.6723, 0.7793, 0.7252], ["Hf", 0.2497, 0.8593, 0.857], ["O", 0.6985, 0.7872, 0.9046], ["Zr", 0.0382, 0.1228, 0.7583], ["Zr", 0.8207, 0.4729, 0.6973], ["N", 0.6868, 0.8631, 0.8437], ["O", 0.2398, 0.3218, 0.8489], ["O", 0.6078, 0.5303, 0.771], ["Zr", 0.8633, 0.9727, 0.93], ["N", 0.0206, 0.5396, 0.9578], ["O", 0.5198, 0.0643, 0.9031], ["Hf", 0.5969, 0.914, 0.8833], ["O", 0.9817, 0.9521, 0.895], ["O", 0.3334, 0.1723, 0.9629], ["Zr", 0.1018, 0.8982, 0.801], ["O", 0.4311, 0.7478, 0.9081], ["O", 0.9468, 0.9122, 0.7273], ["Zr", 0.7343, 0.1895, 0.7613], ["O", 0.8818, 0.9312, 0.783], ["Hf", 0.5286, 0.6647, 0.9331], ["O", 0.1051, 0.2375, 0.9054], ["Zr", 0.8466, 0.526, 0.9343], ["O", 0.2261, 0.8306, 0.9031], ["O", 0.467, 0.3742, 0.8175], ["O", 0.4356, 0.4834, 0.9026], ["Hf", 0.7861, 0.7257, 0.7567], ["O", 0.3775, 0.5971, 0.829], ["O", 0.1494, 0.8367, 0.6693], ["Zr", 0.345, 0.0142, 0.9325], ["O", 0.986, 0.9881, 0.6687], ["O", 0.8299, 0.1385, 0.6696], ["Hf", 0.2056, 0.6621, 0.9301], ["O", 0.8133, 0.6584, 0.9623], ["O", 0.0392, 0.7797, 0.8442], ["Zr", 0.8553, 0.7712, 0.8662], ["O", 0.6805, 0.5867, 0.8456], ["O", 0.8165, 0.3964, 0.7813], ["O", 0.4994, 0.0139, 0.6698], ["O", 0.6582, 0.8344, 0.6678], ["Hf", 0.9667, 0.3042, 0.89], ["Hf", 0.3385, 0.8716, 0.7566], ["Hf", 0.1516, 0.1236, 0.8703], ["O", 0.177, 0.3369, 0.9633], ["O", 0.9963, 0.5, 0.6685], ["O", 0.8684, 0.6468, 0.8977], ["O", 0.2002, 0.0979, 0.7792], ["O", 0.529, 0.2211, 0.7827], ["Hf", 0.5072, 0.1448, 0.7041], ["O", 0.6619, 0.3017, 0.839], ["Hf", 0.8417, 0.0441, 0.8203], ["Hf", 0.6945, 0.4587, 0.809], ["N", 0.6563, 0.0529, 0.8015], ["O", 0.8803, 0.6656, 0.7931], ["Zr", 0.9996, 0.58, 0.7641], ["N", 0.4601, 0.9157, 0.8502], ["O", 0.484, 0.4897, 0.962], ["O", 0.0074, 0.0035, 0.8359], ["O", 0.3329, 0.6687, 0.6698], ["Hf", 0.501, 0.8162, 0.8137], ["Hf", 0.6844, 0.1646, 0.9339], ["O", 0.5431, 0.0305, 0.7378], ["O", 0.83, 0.1442, 0.9623], ["Zr", 0.5033, 0.6672, 0.6966], ["Zr", 0.4545, 0.4925, 0.8524], ["O", 0.0073, 0.0069, 0.9629], ["O", 0.1442, 0.1655, 0.717], ["N", 0.303, 0.9025, 0.803], ["O", 0.1667, 0.3519, 0.6692], ["O", 0.6527, 0.3228, 0.6687], ["O", 0.1181, 0.5147, 0.8973], ["O", 0.961, 0.2486, 0.846], ["O", 0.3501, 0.6583, 0.9621], ["Zr", 0.143, 0.391, 0.8122], ["Zr", 0.1572, 0.5256, 0.7015], ["O", 0.8153, 0.3484, 0.9081], ["O", 0.2884, 0.0572, 0.8504], ["O", 0.4473, 0.7749, 0.7701], ["O", 0.2136, 0.6846, 0.7306], ["O", 0.6957, 0.2927, 0.7238], ["Hf", 0.3226, 0.329, 0.6954], ["N", 0.5046, 0.0253, 0.961], ["O", 0.6875, 0.3399, 0.961], ["N", 0.7876, 0.0841, 0.9032]]}, "definitions": "The barrier for holes is the channel's valence edge less the insulator's, and that for electrons is the insulator's conduction edge less the channel's. By our own rule, the glass's valence edge passes over one filled level for every 20 anions, which in oxides usually puts it 0.2 to 0.7 eV under the highest, and with nitrogen can put it further. Its conduction edge passes over up to as many empty levels that are spread over fewer than ten atoms.", "run_times": ["r²SCAN and HSE06 on the channel's crystal (8 atoms): 8 s on 16 vCPUs (Intel Xeon).", "melt, quench and vibrations of the glass with PET-MAD, 6 runs (99 atoms): 913 to 2,389 s each on 4 vCPUs (AMD EPYC, Intel Xeon).", "r²SCAN relaxation of the glass in the DFT code, 6 runs (99 atoms): 178 to 610 s each on 16 vCPUs (Intel Xeon).", "levels of the glass in the DFT code, once with HSE06 and twice with dielectric-dependent PBE0, 6 runs (99 atoms): 324 to 1,142 s each on 16 vCPUs (AMD EPYC, Intel Xeon).", "melt and quench of the insulator on the channel with PET-MAD, 10 runs (272 atoms): 1,339 to 4,068 s each on 16 vCPUs (AMD EPYC).", "r²SCAN relaxation of the stack in the DFT code, 10 runs (368 atoms): 256 to 518 s each on 16 vCPUs (Intel Xeon)."]}